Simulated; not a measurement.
{"formula": "BaSr2Ga2Ge2", "space_group": "Immm", "property": "relaxed structure and formation energy", "method": {"name": "r²SCAN", "program": "dft", "known_error": "On alloys and other crystals with few anions or none in our tests, it missed measured formation enthalpies by 0.05 eV per atom and volumes by 1.5% on average. Its competing phases and elements may have used any of our builds. Put on one zero, their energies agreed within 0.13 meV per atom in nine of ten, but about one magnetic run in fifty ended in another state."}, "notes": ["A learned potential took the relaxation's first steps, and DFT finished it. No distortion of lower symmetry was looked for, except any that an order of spins or orbitals brings, so the crystal may be unstable against one.", "The hull is built from a list of measured and predicted phases of these elements, in the same method. Most of those were relaxed by a learned potential and then loosely by DFT, which in a few left the potential's cell as it was.", "The states at the Fermi level are averaged over about 0.1 eV.", "Our list of phases has no other structure of this formula, so none was compared."], "structure": {"cell": {"a": 4.263, "b": 4.955, "c": 19.05}, "sites": [["Ba", "2a", 0, 0, 0], ["Sr", "4j", 0.5, 0, 0.1833], ["Ga", "4i", 0, 0, 0.4344], ["Ge", "4j", 0.5, 0, 0.3589]], "relaxed_in": "r²SCAN", "before_relaxation": {"source": "a calculated one, made by putting other elements into a structure from the Materials Project or the Crystallography Open Database and relaxing it with the learned potential PET-OMat", "space_group": "Immm", "cell": {"a": 4.311, "b": 4.959, "c": 19.249}, "sites": [["Ba", "2a", 0, 0, 0], ["Sr", "4j", 0.5, 0, 0.1835], ["Ga", "4i", 0, 0, 0.4343], ["Ge", "4j", 0.5, 0, 0.3577]]}}, "values": {"formation_energy_eV_per_atom": -0.688, "energy_above_hull_meV_per_atom": 3, "cohesive_energy_eV_per_atom": 3.41, "band_gap_eV": 0.0, "states_at_fermi_level_per_eV_per_atom": 0.27, "unenhanced_sommerfeld_coefficient_mJ_per_K2_per_mol_of_atoms": 0.64, "density_g_per_cm3": 4.93, "volume_Å3_per_atom": 28.74, "magnetic_order": "none", "dimensions_of_bonding": 3, "is_polar": false, "nearest_neighbours_Å": {"Ga–Ga": 2.5, "Ga–Ge": 2.57, "Sr–Ga": 3.34, "Ba–Ga": 3.5}, "neighbours": {"Ba": "8 Ga at 3.50 Å, 4 Ge at 3.66 Å, 4 Sr at 4.09 Å and 2 Ba at 4.26 Å", "Sr": "2 Ga at 3.34 Å, 5 Ge (1 at 3.35 and 4 at 3.37 Å), 2 Ba at 4.09 Å and 6 Sr (4 at 4.14 and 2 at 4.26 Å)", "Ga": "1 Ga at 2.50 Å, 2 Ge at 2.57 Å, 2 Sr at 3.34 Å and 4 Ba at 3.50 Å", "Ge": "2 Ga at 2.57 Å (112° apart), 5 Sr (1 at 3.35 and 4 at 3.37 Å) and 2 Ba at 3.66 Å"}, "lowest_mixture_of_other_formulas": [{"formula": "Sr3Ga2Ge2", "space_group": "Immm", "share_of_atoms": 0.667, "formation_energy_eV_per_atom": -0.697, "structure_is_by_analogy": true}, {"formula": "Ba3Ga2Ge2", "space_group": "Immm", "share_of_atoms": 0.333, "formation_energy_eV_per_atom": -0.68, "structure_is_by_analogy": true}], "energy_above_that_mixture_meV_per_atom": 3}, "notes_on_the_results": {"notes": ["The formation energy is relative to bcc Ba, fcc Sr (ferromagnetic in r²SCAN, unlike the real metal; the moments lower that metal by about 8 meV per Sr atom), α-Ga and diamond Ge.", "No moments survive from a start with parallel spins.", "Its electrons could fill whole bands, but these overlap the next by at least 1.42 eV."]}, "run_times": {"relaxation_and_ground_state": ["The learned potential PET-MAD, first guess at the structure, which DFT may not use (7 atoms): 10 s on 4 vCPUs (AMD EPYC).", "r²SCAN single point, 4 runs (7 atoms): from 8 s (160 k-points, light settings) to 21 s (480 k-points) on 4 vCPUs (AMD EPYC), summing to 58 s.", "r²SCAN relaxation (7 atoms, 240 k-points, 5 steps): 9 s on 16 vCPUs (AMD EPYC).", "r²SCAN single point with band energies (7 atoms, 243 k-points, bands at 186 k-points): 10 s on 16 vCPUs (AMD EPYC).", "Together these used 9.6 vCPU-minutes."]}}